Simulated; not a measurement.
{"formula": "HgS", "space_group": "P3_221", "property": "point defect", "of": {"defect": "interstitial Hg"}, "method": {"name": "r²SCAN+rVV10 supercell at one k-point, searched from several starting structures in PBEsol, corrected for its size, and set against HSE06's band edges, with the energies of the states that are stable or nearly so from a larger supercell of 144 atoms", "program": "VASP 6.6.1, with our DFT code for the band edges and the permittivity, and pydefect 0.10.1 for the correction", "known_error": "This sort of defect wasn't checked systematically, but donors' levels deeper than 0.1 eV were 0.4 eV from measured ones on average, and anion vacancies' 0.6 eV; formation energies were 0.5 eV off for Schottky and Frenkel pairs, nearly all in halides, and a like calculation of neutral oxygen vacancies was 0.8 eV off; those tests had no larger supercell."}, "notes": ["Charges from +2 to −2 were calculated, in a supercell of 54 atoms whose images lie 12.0 Å apart. There, at one mean-value k-point, away from Γ, VASP relaxed twelve defect structures with PBEsol, and then, with r²SCAN+rVV10, the best at each charge that the defect held. A relaxation stops, often at its first step in the second functional, once it is predicted to gain under 4 meV more in the first or 8 meV in the second, and that gain is counted. One that runs out of steps may have up to 50 meV left. The size correction (after Kumagai and Oba) uses a static permittivity of 15 to 21 by axis.", "Each charge's spin was chosen in PBEsol, at a k-point that splits degenerate levels, so a higher one may be the true one. Only the nearest neighbours are listed, so longer bonds may be left out.", "The remaining notes are on the crystal's structure and ground state.", "The gap in r²SCAN+rVV10 is typically 20 to 30% too narrow, by our tests."], "caution": "Some of these results are doubtful; see the notes after them.", "values": {"host_band_gap_eV": 2.21, "stable_charges": null, "transition_levels": [{"charges": "+2/+1", "above_valence_band_eV": null, "below_conduction_band_eV": null}], "formation_energy_with_fermi_level_at_valence_band_top_eV": {"+2": -0.61, "+1": null}, "formation_energy_with_fermi_level_in_mid_gap_eV": 1.6, "growth_for_these_energies": {"favours_the_defect": "most", "chemical_potentials_from_elements_at_0_K_eV": {"Hg": 0.0}, "in_equilibrium_with": ["elemental Hg"]}, "opposite_growth": {"chemical_potentials_from_elements_at_0_K_eV": {"Hg": -0.48}, "in_equilibrium_with": ["elemental S"], "adds_to_formation_energy_eV": 0.48}}, "structure": {"cell": {"a": 4.161, "c": 9.534}, "sites": [["Hg", "3a", 0.2768, 0, "2/3"], ["S", "3b", 0.5076, 0, "1/6"]], "relaxed_in": "r²SCAN+rVV10", "starting_structure": "a measured one from the Crystallography Open Database"}, "ground_state": {"method": "r²SCAN+rVV10", "program": "our DFT code", "energy_above_hull_meV_per_atom": 0, "magnetic_order": "none"}, "notes_on_the_results": {"notes": ["Aligned by the mean electrostatic potential, HSE06's valence-band top lies 0.36 eV below r²SCAN+rVV10's, and its conduction-band bottom 0.20 eV above r²SCAN+rVV10's, whose gap is 1.65 eV with the supercell's settings. These values leave out spin–orbit coupling, which narrows the ground state's gap by 0.02 eV. Unless it is said below, a deep level stays put while those edges move, so its depth changes by that edge's shift.", "With r²SCAN+rVV10, VASP also relaxed the states that are stable or nearly so in a larger supercell, of 144 atoms whose images lie 15.7 Å apart, and corrected them likewise. That changed their energies by +0.26 eV at +2, +0.06 eV at 0, +0.15 eV at −1 and +0.23 eV at −2. The results include those changes, while the structures, the relaxation that follows a capture and any other state's energy are the first cell's. Counting from the valence-band top, the first cell alone gave (+2/0) unsettled at 1.50 eV; (0/−1) at 1.89 eV; (−1/−2) at 1.91 eV. Not all of that is settled. A still larger cell might move the formation energy by up to as much again, either way.", "The level (+2/+1) isn't settled: at a charge of +1, the search for a trapped electron found only one that has at most a quarter of its orbital on any one atom, and whose depth this method can't give. Such a carrier can still be a small polaron that one atom shares with its neighbours. By r²SCAN or r²SCAN+rVV10, with the self-interaction taken out, most that we examined had over two thirds of their orbital on seven atoms. Whatever that state's energy, the charges +2 and 0 cross 1.40 eV above the valence-band top and 0.81 eV below the conduction-band bottom.", "At a charge of +2, it has 2 S at 2.37 Å, and one Hg atom has moved 1.4 Å away from it. At a charge of 0, it has 2 Hg at 2.73 to 2.87 Å and 4 S at 2.73 to 3.19 Å, and one Hg atom has moved 1.0 Å away from it. At a charge of −1, with one unpaired electron and 32% of the atoms' spin on one Hg, it has 2 Hg at 2.73 to 2.89 Å and 4 S at 2.81 to 3.14 Å, and one Hg atom has moved 1.2 Å away from it. At a charge of −2, it has 3 Hg at 2.76 to 3.29 Å and 4 S at 2.87 to 3.13 Å, and one Hg atom has moved 1.3 Å away from it.", "The following capture's numbers are only for information, and aren't settled, since the energy of one of its two charges isn't. At a charge of −1 the defect can capture a hole from the valence-band top, which frees 1.98 eV. The atoms then move, by 7.8 amu^½ Å in mass-weighted distance, and give 0.42 eV to phonons, so the emission peaks at 1.56 eV. Of that relaxation, 0.11 eV is the correction for the cell's size, mostly for the ions' polarisation beyond it. The motion and its forces are only those within the cell. By the forces that set off that motion, the phonons' mean energy is 19 meV, and so the Huang–Rhys factor is 23. That makes the band 0.21 eV wide at half its height in the cold, and 0.36 eV at 300 K. The two states' parabolas cross 1.4 eV up, which is the classical barrier to capture without light. Any error in HSE06's gap passes into these energies.", "These further numbers aren't settled. A state at a charge of +1 isn't counted, since a carrier might trap itself more deeply. If it is counted, then by r²SCAN+rVV10's own states, at +2, +1, 0, −1 and −2, (+2/+1) lies 0.88 eV below the conduction-band bottom, and (+1/0) lies 0.74 eV below the conduction-band bottom. At a charge of +1 the search for a trapped electron found one that is bound by 0.50 eV, but only 22% of it lies on its leading atom. The distortion that traps the electron costs 0.67 eV, so that its light would peak at 1.04 eV.", "Whether a charge more negative than +1 is stable isn't known, since that turns on an energy that this method can't give.", "These numbers aren't settled, and are only for information. The charges that came out stable are +2, 0, −1 and −2. With the Fermi level at the valence-band top, the formation energy came out at 1.49 eV or less at a charge of +1, 2.19 eV at 0, 4.17 eV at −1 and 6.15 eV at −2. A bound isn't a run's energy, but that of the next charge with a weakly bound carrier added. Counted from the valence-band top, the runs put the level (+2/0) at 1.40 eV, the level (0/−1) at 1.98 eV and the level (−1/−2) at 1.99 eV.", "With the Fermi level less than 0.31 eV above the valence-band top its energy is below zero, so it would form until it had pushed the Fermi level back."]}, "run_times": {"this_property": ["Our DFT code, r²SCAN single point, 2 runs (6 atoms): 6 s (72 k-points) and 11 s (300 k-points) on 4 vCPUs (AMD EPYC).", "Our DFT code, r²SCAN single point with band energies, 4 runs (6 atoms): from 6 s (72 k-points, bands at 12 k-points) to 11 s (72 k-points, bands at 69 k-points) on 4 vCPUs (AMD EPYC), summing to 30 s.", "Our DFT code, HSE06 single point with band energies (6 atoms, 72 k-points, bands at 2 k-points): 20 s on 16 vCPUs (AMD EPYC).", "Our DFT code, r²SCAN DFPT Γ-point phonons, permittivity and Born charges with their ground state (6 atoms, 144 k-points, further k-points of its own for the field's response): 19 s on 16 vCPUs (AMD EPYC).", "pydefect, finite-size charge corrections, 24 runs: 2 to 3 s each on 4 vCPUs, summing to 55 s.", "Its runs, timed or not, include those on the perfect crystal, and any on an element, but not those behind its hull of competing phases."]}}